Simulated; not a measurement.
{"formula": "Ag2Mg3F8", "space_group": "C2/m", "property": "Bader charges", "method": {"name": "r²SCAN, with Bader's analysis of the density", "program": "our DFT code", "known_error": "In our tests on over 100 crystals, our DFT code's and VASP's mean charges of an element differed by 0.01 e in the median, and by about 0.3 e at most, in perchlorates, where our DFT code's match a calculation with all the electrons."}, "notes": ["A Bader charge is not an oxidation state: in a salt it's usually smaller, and in an alloy it also counts how the atoms share the space.", "Our own script averages the atoms' charges, and gives any maximum of the density on a bond between two like atoms of a non-metal or metalloid to those atoms.", "The remaining notes are on the crystal's structure and ground state.", "r²SCAN puts Cu's and Ag's filled d levels too high, so such a compound's gap is typically 1 to 2 eV too narrow, and can close."], "caution": "The crystal's structure or ground state is in some doubt; see the notes after the results.", "values": {"mean_charges_e": {"Ag": 0.8, "Mg": 1.79, "F": -0.87}, "mean_basin_volumes_Å3": {"Ag": 21.4, "Mg": 4.5, "F": 14.8}}, "structure": {"cell": {"a": 11.486, "b": 6.135, "c": 5.23, "beta": 71.46}, "sites": [["Ag", "4i", 0.2755, 0, 1.1605], ["Mg", "2a", 0, 0, 0], ["Mg", "4h", 0, 0.2594, 0.5], ["F", "4i", 0.0916, 0, 0.6008], ["F", "4i", 0.3984, 0, 0.4462], ["F", "8j", 0.0969, 0.2212, 0.1163]], "relaxed_in": "r²SCAN", "starting_structure": "a calculated one from the Alexandria database"}, "ground_state": {"method": "r²SCAN", "program": "our DFT code", "energy_above_hull_meV_per_atom": 64, "magnetic_order": "none"}, "notes_on_the_results": {"notes": ["The remaining notes are on the crystal's structure and ground state.", "The crystal's relaxation moved far from the starting structure."]}, "run_times": {"this_property": ["Our DFT code, r²SCAN single point with Bader charges (13 atoms, 216 k-points): 20 s on 4 vCPUs (AMD EPYC)."]}}